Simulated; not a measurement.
{"formula": "Y2NiRh3As4", "space_group": "P-4m2", "property": "electric field gradients and quadrupole couplings", "method": {"name": "r²SCAN", "program": "our DFT code", "known_error": "In our tests on 74 crystals, none a known magnet or with a U, 83 quadrupole couplings lay typically 10% from the measured ones, but small ones can be far off, and in four salts with nearly degenerate d orbitals Fe's Mössbauer splittings were mostly 1.6 to 3 times too large."}, "notes": ["The gradients are for atoms at rest. Vzz is the tensor's principal value of largest size. A coupling is the size of eQVzz/h, for the isotope's tabulated quadrupole moment Q (Stone, IAEA, INDC(NDS)-0833, 2021). A site's number counts its element's sites in the structure's order.", "The gradient at Ni is less sure than the known error says. In our repeats of gradients over 0.3 × 10²¹ V/m² that passed our other checks, our DFT code's and VASP's sizes differed by over a quarter at 17 of 48 sites of Ni and 12 of 44 of Ir, against 4% of all others.", "The gradients are those of the magnetic state, whose order, uneven filling of the orbitals or slight distortion can give a site a gradient or an asymmetry that the structure's symmetry forbids. Where it makes a site's atoms differ, the largest is given. An NQR line leaves out the hyperfine field of that order, which would split it."], "caution": "Some of these results are doubtful; see the notes after them.", "structure": {"cell": {"a": 4.183, "c": 9.939}, "sites": [["Y", "2g", 0, 0.5, 0.2467], ["Ni", "1a", 0, 0, 0], ["Rh", "1b", 0.5, 0.5, 0], ["Rh", "2g", 0, 0.5, 0.6244], ["As", "1c", 0.5, 0.5, 0.5], ["As", "1d", 0, 0, 0.5], ["As", "2g", 0, 0.5, 0.866]], "relaxed_in": "r²SCAN", "starting_structure": "a calculated one from the Alexandria database"}, "values": {"sites": {"Y": {"Vzz_1e21_V_per_m2": 1.76, "asymmetry": 0.46}, "Ni": {"Vzz_1e21_V_per_m2": -3.67, "asymmetry": 0.0, "isotope": "61Ni", "quadrupole_coupling_size_MHz": 14.4, "highest_NQR_line_MHz": 7.19}, "Rh1": {"Vzz_1e21_V_per_m2": -5.15, "asymmetry": 0.0}, "Rh2": {"Vzz_1e21_V_per_m2": -2.54, "asymmetry": 0.24}, "As1": {"Vzz_1e21_V_per_m2": -6.88, "asymmetry": 0.0, "Vzz_axis": "along c", "isotope": "75As", "quadrupole_coupling_size_MHz": 51.7, "highest_NQR_line_MHz": 25.9}, "As2": {"Vzz_1e21_V_per_m2": -6.72, "asymmetry": 0.0, "Vzz_axis": "along c", "isotope": "75As", "quadrupole_coupling_size_MHz": 50.6, "highest_NQR_line_MHz": 25.3}, "As3": {"Vzz_1e21_V_per_m2": 2.03, "asymmetry": 0.75, "Vzz_axis": "at right angles to c", "isotope": "75As", "quadrupole_coupling_size_MHz": 15.3, "highest_NQR_line_MHz": 8.3}}}, "ground_state": {"method": "r²SCAN", "program": "our DFT code", "energy_above_hull_meV_per_atom": 122, "magnetic_order": "antiferromagnetic", "kind_of_order_is_decided_in_this_method": false}, "notes_on_the_results": {"notes": ["By Löwdin's projections, As1's p orbital along the axis of Vzz holds 1.28 electrons, and the two across it 1.11 each on average; As2's p orbital along the axis of Vzz holds 1.28 electrons, and the two across it 1.11 each on average; As3's p orbital along the axis of Vzz holds 1.29 electrons, and the two across it 1.24 each on average. These counts move charge from anions to cations, so they compare only between sites with like neighbours, and to about 0.03 electron. In our tests an imbalance of under 0.2 electron followed the gradient poorly.", "At Y, Ni, Rh1 and Rh2, a coarser mesh of k-points may change the gradient by up to a quarter, or by 0.04 × 10²¹ V/m² where it is small.", "The remaining notes are on the crystal's structure and ground state.", "The magnetic order is undecided, since the lowest states are too close to rank with confidence. DFT often gives a metal weak moments that the real one lacks, so this one's may not be real."]}, "run_times": {"this_property": ["Our DFT code, r²SCAN single point with electric field gradients, 2 runs (20 atoms, spin-polarised): 91 s (288 k-points) and 2.5 min (576 k-points) on 16 vCPUs (Intel Xeon).", "Our DFT code, r²SCAN single point (20 atoms, 288 k-points, spin-polarised): 2.3 min on 16 vCPUs (Intel Xeon).", "Together these used 1.7 vCPU-hours."]}}